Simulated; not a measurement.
{"formula": "Ca2ScPd9", "space_group": "P4/mmm", "property": "Bader charges", "method": {"name": "r²SCAN, with Bader's analysis of the density", "program": "our DFT code", "known_error": "In our tests on over 100 crystals, our DFT code's and VASP's mean charges of an element differed by 0.01 e in the median, and by about 0.3 e at most, in perchlorates, where our DFT code's match a calculation with all the electrons."}, "notes": ["Sites are numbered by element in the order of the structure's list, and are given only where an element's atoms differ by 0.05 e or more.", "A Bader charge is not an oxidation state: in a salt it's usually smaller, and in an alloy it also counts how the atoms share the space.", "Our own script averages the atoms' charges, and gives any maximum of the density on a bond between two like atoms of a non-metal or metalloid to those atoms.", "Electrons between the atoms, as in an electride, count as an atom's unless the density has a maximum there."], "structure": {"cell": {"a": 4.056, "c": 12.127}, "sites": [["Ca", "2g", 0, 0, 0.3297], ["Sc", "1a", 0, 0, 0], ["Pd", "1c", 0.5, 0.5, 0], ["Pd", "2e", 0, 0.5, 0.5], ["Pd", "2h", 0.5, 0.5, 0.3293], ["Pd", "4i", 0, 0.5, 0.1564]], "relaxed_in": "r²SCAN", "starting_structure": "a calculated one from the Alexandria database"}, "values": {"mean_charges_e": {"Ca": 1.33, "Sc": 1.67, "Pd": -0.48}, "charges_of_unlike_sites_e": {"Pd1": -0.46, "Pd2": -0.45, "Pd3": -0.48, "Pd4": -0.51}, "mean_basin_volumes_Å3": {"Ca": 11.3, "Sc": 9.8, "Pd": 18.6}}, "ground_state": {"method": "r²SCAN", "program": "our DFT code", "energy_above_hull_meV_per_atom": 33, "magnetic_order": "none"}, "run_times": {"this_property": ["Our DFT code, r²SCAN single point with Bader charges (12 atoms, 432 k-points): 25 s on 4 vCPUs (AMD EPYC)."]}}